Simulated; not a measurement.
{"formula": "Na4TlCe3S8", "space_group": "R-3m", "property": "orbital make-up of the electronic states", "method": {"name": "r²SCAN, with Löwdin's projections of the states", "program": "our DFT code", "known_error": "In our tests on 61 crystals, our DFT code and VASP agreed within 0.05 eV on a centre and 1 point on a share nine times in ten, but another choice of orbitals often changes a share by 10 to 60% of itself, and typically moves a centre by 0.1 eV, or by 0.3 for an early metal's d and 0.7 for a metal's p."}, "notes": ["Our DFT code projects the states on free atoms' orbitals, made orthogonal by Löwdin's method, and our own script averages over energy, so counts and shares are approximate.", "A shell's centre is the mean energy of the middle 80% of its filled states, over all its element's atoms, and its marks are the means around their 10% and 90% points. Its count includes its share of the bonds, so a formally empty shell has one too.", "Energies are from the Fermi level, and states are counted down to −12 eV, or −17 for Tl 6s, Tl 6p, Ce 5d and S 3p. A shell may have gaps between its marks, so its centre is a mean and needn't be a level. Weight in a distant band can pull a mark far out, and the centre too.", "Densities of states are of both spins, and are converged to about 5%, except beside narrow peaks and in dips. Those at the Fermi level are averaged over about 0.1 eV, so beside a steep edge they take in its tail.", "The rest of the states lies in shells that aren't named, such as most elements' outer s, or in no orbital, as between the atoms. Most metals' empty p shells aren't projected on, so their neighbours' counts and shares take in part of that weight.", "The d shell of Ce is wide enough to take in part of the neighbours' states, so its weight in the filled states and at the Fermi level can be too high.", "These states are calculated without spin–orbit coupling, which would split Ce 4f and Tl 6p.", "The remaining notes are on the crystal's structure and ground state.", "r²SCAN leaves the 4f electron of trivalent Ce at the Fermi level, which can make an insulator a metal. A partly filled 4f shell has several states in r²SCAN, and a calculation can end in one that is up to 0.1 eV per atom above the lowest.", "r²SCAN can give a metal moments that are too large, or that the real one lacks, and can choose the wrong order."], "caution": "The crystal's structure or ground state is in some doubt; see the notes after the results.", "structure": {"cell": {"a": 8.23, "c": 19.9}, "sites": [["Na", "3a", 0, 0, 0], ["Na", "9e", 0.5, 0, 0], ["Tl", "3b", 0, 0, 0.5], ["Ce", "9d", 0.5, 0, 0.5], ["S", "6c", 0, 0, 0.2448], ["S", "18h", 0.1629, 0.8371, 0.0884]], "relaxed_in": "r²SCAN", "starting_structure": "a calculated one from the Alexandria database"}, "values": {"filled_shells": {"Tl 6s": {"electrons_per_atom": 1.5, "centre_eV": -5.21, "lower_mark_eV": -8.2, "upper_mark_eV": -0.3}, "Tl 6p": {"electrons_per_atom": 1.3, "centre_eV": null, "lower_mark_eV": null, "upper_mark_eV": -2.5}, "Ce 5d": {"electrons_per_atom": 1.8, "centre_eV": null, "lower_mark_eV": null, "upper_mark_eV": -2.1}, "Ce 4f": {"electrons_per_atom": 1.1, "centre_eV": -0.58, "lower_mark_eV": -2.3, "upper_mark_eV": 0.0}, "S 3p": {"electrons_per_atom": 4.8, "centre_eV": -2.56, "lower_mark_eV": -3.7, "upper_mark_eV": -1.7}}, "states_at_the_fermi_level_per_eV_per_atom": null, "mean_states_per_eV_per_atom_in_ranges_from_the_fermi_level": {"−1.5 to 0 eV": 0.16, "−0.3 to 0 eV": 0.56, "0 to 0.3 eV": 0.38, "0 to 1.5 eV": 0.8}, "shares_at_the_fermi_level_percent": {"Ce 4f": 88, "S 3p": 5, "Tl 6s": 4, "Ce 5d": 2, "the rest": 1}, "states_at_the_fermi_level_per_eV_per_atom_of_its_element": null}, "ground_state": {"method": "r²SCAN", "program": "our DFT code", "energy_above_hull_meV_per_atom": 37, "magnetic_order": "ferrimagnetic", "kind_of_order_is_decided_in_this_method": false}, "notes_on_the_results": {"notes": ["Part of Tl 6p lies far down, among the s bands, which pull its lower mark down to −12.3 eV, and can pull its centre too, which comes out at −5.29 eV, so neither is given as a value.", "Part of Ce 5d lies far down, among the s bands, which pull its lower mark down to −12.3 eV, and can pull its centre too, which comes out at −4.08 eV, so neither is given as a value.", "No value is given for the states at the Fermi level, since the states vary too steeply with energy there for an average to describe them.", "Within 1.5 eV of the Fermi level the density of states, per eV and atom and averaged over about 0.1 eV, is highest (4.31) at the upper end of that range. Unaveraged, it is under 0.002, as in a gap or a very light band, from about −1.31 to −0.91 eV.", "The remaining notes are on the crystal's structure and ground state.", "The magnetic order is undecided, since the lowest states are too close to rank with confidence.", "The magnetic order is in doubt, since the runs that ranked the orders may have filled the orbitals differently.", "The ground state's Fermi level lies about 0.3 eV below a gap of about 0.5 eV, with 2 holes between them for every 16 atoms."]}, "run_times": {"this_property": ["Our DFT code, r²SCAN single point with density of states (16 atoms, 6×6×6 k-mesh, 10×10×10 k-mesh for the density of states, spin-polarised): 6.8 min on 16 vCPUs (Intel Xeon)."]}}